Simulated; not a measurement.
{"molecule": "Si(NMe2)3(OH)", "what": "The cross section and rate for the ionisation of tris(dimethylamino)(hydroxy)silane by electrons, with its polarisability, in the gas", "formula": "C6H19N3OSi", "ligands": {"NMe2": "dimethylamido", "OH": "hydroxo"}, "about": "Each species is calculated as one molecule in vacuum, in its lowest form found. Molecules are chosen to fill series, and some have never been made.", "series": ["The ions of Si(OH)X3, in the gas", "The ions of Si(NMe2)3X, in the gas", "The ions of Si(NMe2)ₙ(OH), in the gas", "The ions of Si(NMe2)₄₋ₙ(OH)ₙ, in the gas"], "method": {"structure": "The lowest form found of the neutral, a singlet, from starts that the learned potential OrbMol-v2 proposed. It was relaxed in ωB97X-D3(BJ), in PySCF.", "cross_section": "The binary-encounter-Bethe (BEB) model of Kim and Rudd (Phys. Rev. A 50, 3954), a formula with no fitted constant, on the binding and kinetic energies of Hartree–Fock orbitals from PySCF 2.15.1. Those are in def2-TZVP. The level with the largest share (99%) of the orbital that ωB97X-D3(BJ)'s ion lacks is moved to ωB97M-V's vertical ionisation energy, as is any that lies above that, and the others keep Hartree–Fock's energies, which are often too deep. The rates depend strongly on those levels, so they're rougher than the peak. It's the total over all the ions that a collision gives, but leaves out excitation followed by autoionisation. Orbitals of like energies are listed together. Atoms beyond Ne have that basis uncontracted, and SBKJC core potentials, after Huo and Kim (Chem. Phys. Lett. 319, 576). Ionisation from those cores is left out.", "on_G₀W₀'s_levels": "The same sum, on ωB97X-D3(BJ)'s orbitals in that basis, with their binding energies from PySCF's G₀W₀ (density-fitted, by analytic continuation), and with no level moved. Each estimates a band of the photoelectron spectrum, without spin–orbit coupling, though beyond about 20 eV a real band often breaks up into satellites. Levels that DFT puts deeper than 40 eV only keep DFT's energies, and are marked so. A level's make-up is Löwdin's, in the free atoms' orbitals.", "dipole_and_polarisability": "ωB97M-V without its VV10 term, in PySCF, with all electrons in x2c-TZVPPall and diffuse functions. The polarisability is the electronic part alone, from the dipole in small static fields."}, "checks_against_measurements": ["On 13 measured peak cross sections of main-group molecules (etchants, CO2 and halides of Si, Ga, Ge and Sn), BEB on Hartree–Fock's levels is off by a mean of 1.54 Å² (20.6%), and it misses the limits that were set beforehand (20% in values, 50% in their differences, and 85% of those with the right sign). Its mean signed error is -9.8%, and its largest is 3.71 Å². Its differences between related molecules are 38% off, and 10 of the 11 that are clearly not zero have the right sign. On those 13, BEB on G₀W₀'s levels is off by 22.7%, and misses the limits too. On 7 more (alcohols, oxides of nitrogen and C2H2), which are too few to judge, the two are off by 12.5% and 20.6%, or 16.1% and 19.5% with a rough value for SiMe4.", "The rates, and the cross sections away from the peak, aren't checked.", "On 240 measured photoelectron bands up to 20 eV, of 50 small closed-shell molecules with no metal (matched in order), G₀W₀ is off by a mean of 0.24 eV (1.6%) and at most 1.0 eV, which passes the limit of 3% that was set beforehand. On 58 measured first bands of closed shells, many with heavy atoms, G₀W₀ is off by a mean of 0.15 eV (1.3%) and at most 0.5 eV, which passes the limit of 3% that was set beforehand. Radicals' aren't checked.", "On 16 measured polarisabilities (of hydrides, halides, three metallocenes and OsO4), ωB97M-V is off by a mean of 0.31 Å³ (3.6%), which passes the limit of 6% that was set beforehand, as do its trends. It had no case like this one, so this counts as unchecked."], "vertical_ionisation_energy_eV": {"ωB97M-V": 8.01, "PBE0-D3(BJ)": 7.53, "r²SCAN-D4": 7.19, "B2GP-PLYP-D3(BJ)": 7.82}, "Hartree–Fock_orbitals_[binding_eV,kinetic_eV,electrons]": [[9.3, 43.2, 2, "moved to the ionisation energy"], [9.7, 41.6, 4], [12.9, 45.6, 2], [13.2, 38.2, 2], [13.6, 37.1, 4], [13.8, 33.7, 2], [14.0, 41.2, 4], [14.5, 27.6, 6], [15.2, 45.2, 2], [16.1, 33.9, 6], [16.5, 30.2, 4], [16.9, 28.2, 2], [17.5, 29.9, 4], [18.2, 35.2, 2], [19.5, 40.4, 2], [22.6, 38.8, 4], [23.7, 34.0, 2], [25.7, 36.8, 6], [32.1, 47.3, 4], [32.7, 45.6, 2], [36.0, 69.6, 2], [305.9, 436.0, 12], [422.4, 601.8, 6], [558.8, 794.4, 2]], "BEB_cross_section_Å²": {"10 eV": 0.445, "12 eV": 1.3, "15 eV": 3.08, "20 eV": 8.52, "30 eV": 17.3, "50 eV": 25.1, "70 eV": 27.1, "100 eV": 26.7, "200 eV": 21.5, "500 eV": 12.7, "1000 eV": 7.73}, "its_peak": {"eV": 78, "Å²": 27.2}, "BEB_rate_coefficient_for_Maxwellian_electrons_m³_per_s": {"kT = 2 eV": {"value": 7.2e-16, "with_the_methods'_highest_and_lowest_ionisation_energies": [7.2e-16, 1e-15]}, "kT = 3 eV": {"value": 5.1e-15, "with_the_methods'_highest_and_lowest_ionisation_energies": [5.1e-15, 6.1e-15]}, "kT = 5 eV": {"value": 3.2e-14, "with_the_methods'_highest_and_lowest_ionisation_energies": [3.2e-14, 3.5e-14]}, "kT = 10 eV": {"value": 1.7e-13, "with_the_methods'_highest_and_lowest_ionisation_energies": [1.7e-13, 1.8e-13]}}, "on_G₀W₀'s_levels": {"G₀W₀_levels_[binding_eV,kinetic_eV,electrons,make-up]": [[8.3, 44.6, 2, "73% N 2p"], [8.7, 42.7, 4, "68% N 2p"], [11.6, 55.3, 2, "63% O 2p"], [12.2, 42.7, 2, "33% N 2p, 26% C 2p"], [12.4, 40.1, 2, "30% C 2p, 21% H 1s"], [12.6, 43.3, 2, "31% O 2p, 28% C 2p"], [13.0, 35.1, 6, "49% C 2p, 31% H 1s"], [13.7, 28.7, 6, "57% C 2p, 37% H 1s"], [13.9, 37.2, 2, "36% C 2p, 26% O 2p"], [14.9, 35.9, 4, "48% C 2p, 26% N 2p"], [15.1, 31.3, 4, "50% C 2p, 24% H 1s"], [15.3, 32.0, 2, "48% C 2p, 24% N 2p"], [15.5, 28.1, 2, "49% C 2p, 23% H 1s"], [16.1, 30.3, 4, "40% C 2p, 26% N 2p"], [16.7, 35.4, 2, "28% C 2p, 23% N 2p"], [17.9, 39.9, 2, "32% O 2p, 20% H 1s"], [20.1, 40.0, 4, "31% H 1s, 24% C 2s"], [21.1, 34.2, 2, "23% C 2s, 23% H 1s"], [22.8, 38.0, 6, "47% C 2s, 31% H 1s"], [27.3, 48.1, 4, "44% N 2s, 24% C 2s"], [27.9, 46.6, 2, "44% N 2s, 22% C 2s"], [30.9, 69.1, 2, "69% O 2s"], [279.9, 435.5, 12, "99% C 1s", "DFT's"], [391.3, 601.3, 6, "100% N 1s", "DFT's"], [522.4, 793.8, 2, "100% O 1s", "DFT's"]], "BEB_cross_section_Å²": {"10 eV": 0.708, "12 eV": 1.69, "15 eV": 4.36, "20 eV": 11.0, "30 eV": 20.9, "50 eV": 29.2, "70 eV": 31.0, "100 eV": 30.2, "200 eV": 24.0, "500 eV": 14.1, "1000 eV": 8.54}, "its_peak": {"eV": 74, "Å²": 31.0}, "BEB_rate_coefficient_for_Maxwellian_electrons_m³_per_s": {"kT = 2 eV": 9.8e-16, "kT = 3 eV": 6.8e-15, "kT = 5 eV": 4.2e-14, "kT = 10 eV": 2.1e-13}, "agreement": "Its first level, at 8.26 eV, is 3% above ωB97M-V's vertical ionisation energy. Its peak is 14% above that on Hartree–Fock's levels, and its rate at kT = 3 eV is 34% above theirs."}, "in_ωB97M-V": {"dipole_moment_D": 1.24, "mean_polarisability_Å³": 19.2}, "atoms_in_ωB97X-D3(BJ)_Å": "Si 0.000 0.000 0.000; C 0.020 -1.969 1.911; N -0.377 -0.621 1.551; C -0.720 0.201 2.692; H -0.792 -2.491 2.451; H 0.255 -2.551 1.008; H 0.913 -1.975 2.566; H -0.945 1.228 2.370; H 0.107 0.248 3.430; H -1.606 -0.197 3.222; C -0.553 2.565 -0.926; N -0.993 1.383 -0.214; C -2.425 1.335 0.004; H -1.008 2.640 -1.933; H 0.539 2.551 -1.046; H -0.824 3.484 -0.372; H -2.698 0.419 0.549; H -2.992 1.352 -0.949; H -2.769 2.198 0.605; C 2.342 0.339 -1.482; N 1.655 0.371 -0.208; C 2.388 1.049 0.840; H 1.742 -0.208 -2.221; H 3.318 -0.173 -1.389; H 2.539 1.357 -1.875; H 3.379 0.584 0.996; H 1.839 0.992 1.791; H 2.556 2.121 0.610; O -0.266 -1.187 -1.127; H -1.185 -1.324 -1.373", "run_times": ["ωB97X-D3(BJ) relaxations of a neutral species, with its vibrations, and its single points in four functionals and with spin–orbit coupling, and its ions at that structure, its Hartree–Fock orbitals and its dipole in small fields, in PySCF (30 atoms): 1,281 s on 16 vCPUs (Intel Xeon).", "ωB97X-D3(BJ) single points of a neutral and its cation, with the neutral's Hartree–Fock orbitals and G0W0 levels, in PySCF (30 atoms): 364 s on 16 vCPUs (AMD EPYC)."]}